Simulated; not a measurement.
{"formula": "CaV2O4", "space_group": "P2_1/m", "property": "surface energy and band edges", "of": {"face": "(1 1 0)", "terminations": ["2 O, with Ca (out of CaO2) at 0.22 Å and O at 0.81 Å beneath it as cut", "2 O (out of CaO2), with Ca at 0.79 Å, 2 O at 0.94 Å, V at 1.12 Å, 2 V at 1.22 Å, V at 1.32 Å, 2 O at 1.49 Å, Ca at 1.64 Å, 2 O at 2.30 Å, CaO2 at 2.46 Å and O at 3.11 Å beneath it as cut"]}, "method": {"name": "r²SCAN+U (U = 1 eV on V) on a slab", "program": "dft"}, "notes": ["The cut isn't flat, but goes round some atoms.", "The cut breaks 11.1 V–O (1.97 to 2.08 Å) and 8.3 Ca–O (2.32 to 2.39 Å) bonds per nm², for the two new faces together.", "The slab's two sides differ, so its energy and stress are their means, and any pair of numbers is in the order of the terminations.", "In the slab, the orbitals that have a U started from the crystal's own filling. The free atoms were slightly shaken. The outer ions' other fillings weren't searched, and one may lie lower.", "The slab is bare and stoichiometric. A learned potential (PET-OMat) chose its cut and starting positions, from which r²SCAN+U relaxed it, with its middle held.", "The remaining notes are on the crystal's structure and ground state.", "In our tests on oxides, the gap in r²SCAN with a U missed measured ones by 0.5 eV on average, and was about as often too wide as too narrow.", "r²SCAN+U can choose the wrong magnetic order, or give one to a crystal that really has none."], "caution": "Some of these results are doubtful; see the notes after them.", "values": {"mean_surface_energy_J_per_m2": null, "ionisation_energy_eV": null, "electron_affinity_eV": null}, "structure": {"cell": {"a": 5.117, "b": 11.111, "c": 5.898, "beta": 90.62}, "sites": [["Ca", "2e", 0.1586, 0.25, 0.2589], ["Ca", "2e", 0.5309, 0.25, 0.762], ["V", "2a", 0, 0, 0], ["V", "2c", 0, 0, 0.5], ["V", "4f", 0.4886, 0.5103, 0.7502], ["O", "4f", 0.1557, 0.5995, 0.749], ["O", "4f", 0.18, 0.588, 0.2505], ["O", "4f", 0.3372, 0.104, 0.5133], ["O", "4f", 0.3372, 0.1048, 0.0053]], "relaxed_in": "r²SCAN+U (U = 1 eV on V)", "starting_structure": "a calculated one from the Materials Project", "slab": {"atoms": 168, "thickness_A": 13.9, "surface_cell": {"a": 5.9, "b": 24.47, "gamma": 90.3}}}, "ground_state": {"method": "r²SCAN+U", "program": "dft", "energy_above_hull_meV_per_atom": 23, "magnetic_order": "antiferromagnetic"}, "notes_on_the_results": {"notes": ["Those differ slightly, which adds to the error of any difference between the runs, and can by itself fail a check.", "The slab, or the cell that it's set against, may not have kept the crystal's state of spins and orbitals. So its figures are unreliable, and none is given as a value.", "The remaining notes are on the crystal's structure and ground state.", "The crystal's relaxation began in space group P2_1 with 28 atoms in the primitive cell, and ended within 0.03 Å of the higher symmetry of space group P2_1/m.", "The crystal lies 23 meV per atom above another structure of this formula, one from the Materials Project in space group P2_1/c."], "on_the_method": {"known_error": "None applies, since it gives no value."}}, "run_times": {"this_property": ["The learned potential PET-OMat, first guess at the structure, which DFT may not use (56 atoms): 11 s on 4 vCPUs (AMD EPYC).", "The learned potential PET-OMat, screening and relaxations of candidate slabs, 6 runs: from 9 s (at most 96 atoms) to 8.0 min (at most 200 atoms, 9 faces) on 16 vCPUs, summing to 14 min.", "r²SCAN+U single point, 3 runs (spin-polarised, cell with vacuum): from 21 min (280 atoms, 4 k-points) to 70 min (168 atoms, 30 k-points) on 32 vCPUs (AMD EPYC), summing to 2.3 h.", "r²SCAN+U single point, 12 runs (spin-polarised): from 26 s (56 atoms, 20 k-points) to 21 min (168 atoms, 4 k-points, cell with vacuum) on 16 vCPUs (AMD EPYC), summing to 70 min.", "r²SCAN+U relaxation in a fixed cell, 9 runs (spin-polarised): from 2.2 min (56 atoms, 24 k-points, 6 steps) to 93 min (168 atoms, 6 k-points, cell with vacuum, 39 steps) on 16 vCPUs (AMD EPYC), summing to 2.8 h.", "r²SCAN+U single point, with its SCF unconverged (168 atoms, 4 k-points, spin-polarised, cell with vacuum): 42 min on 32 vCPUs (AMD EPYC).", "r²SCAN+U single point (168 atoms, 4 k-points, spin-polarised, cell with vacuum): 16 h on 32 vCPUs (AMD EPYC).", "r²SCAN+U single point with band energies, 2 runs (spin-polarised): 22 s (56 atoms, 12 k-points, bands at 1 k-point) and 16 min (168 atoms, 9 k-points, bands at 14 k-points, cell with vacuum) on 16 vCPUs (AMD EPYC).", "HSE06 single point with band energies (56 atoms, 12 k-points, bands at 2 k-points, spin-polarised): 1.9 min on 32 vCPUs (AMD EPYC).", "Together these used 677 vCPU-hours.", "These runs were for 4 cuts of its faces together."]}}